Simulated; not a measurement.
{"formula": "Sc3Ni8Cu", "space_group": "R3m", "property": "plasma frequency and Fermi velocity", "method": {"name": "r²SCAN", "program": "The DFT code and BoltzTraP2 26.3.1", "known_error": "In our tests on 28 metals, its plasma frequencies missed the measured ones by 13% in the median and were mostly too high, most of all in the magnets Fe and FeSn, at 1.7 and 2.6 times the measured."}, "notes": ["BoltzTraP2 interpolated the bands from 144 irreducible k-points. The sums over the Fermi surface are at 300 K, without spin–orbit coupling. The plasma frequency is Drude's, unscreened. All electrons are taken to have one mean free path λ, which isn't calculated. Correlations that make electrons heavier are left out."], "structure": {"cell": {"a": 4.77, "c": 23.455}, "sites": [["Sc", "3a", 0, 0, 0], ["Sc", "3a", 0, 0, 0.1302], ["Sc", "3a", 0, 0, 0.5164], ["Ni", "3a", 0, 0, 0.3189], ["Ni", "3a", 0, 0, 0.8189], ["Ni", "9b", 0.1675, 0.8325, 0.402], ["Ni", "9b", 0.1681, 0.8319, 0.9027], ["Cu", "3a", 0, 0, 0.6355]], "relaxed_in": "r²SCAN", "starting_structure": "a calculated one from the Alexandria database"}, "values": {"plasma_frequency_eV": 3.35, "rms_fermi_velocity_1e5_m_per_s": 2.76, "resistivity_times_mean_free_path_1e-16_ohm_m2": 12.6, "lowest_plasma_frequency_eV": 3.27, "highest_plasma_frequency_eV": 3.38, "resistivity_times_mean_free_path_along_best_axis_1e-16_ohm_m2": 12.4, "resistivity_times_mean_free_path_along_worst_axis_1e-16_ohm_m2": 13.1}, "ground_state": {"method": "r²SCAN", "program": "dft", "energy_above_hull_meV_per_atom": 0, "magnetic_order": "none"}, "notes_on_the_results": {"notes": ["The plasma frequency is 3.38 eV in the ab plane and 3.27 along c, with a root mean square of 3.35. On their own k-mesh, these sums have 0.72 states per eV and atom at the Fermi level.", "The resistivity times λ is 12.4 × 10⁻¹⁶ Ω m² in the ab plane and 13.1 along c, with a harmonic mean of 12.6."]}, "run_times": {"this_property": ["r²SCAN single point with band energies (12 atoms, 256 k-points, bands at 58 k-points): 30 s on 4 vCPUs (AMD EPYC).", "r²SCAN single point with band energies, 2 runs (12 atoms, 256 k-points): 17 s (bands at 144 k-points) and 36 s (bands at 320 k-points) on 16 vCPUs (AMD EPYC).", "BoltzTraP2, band interpolation and Boltzmann transport, 2 runs (12 atoms, 9 bands): 6 s (58 irreducible k-points) and 6 s (144 irreducible k-points) on 4 vCPUs (AMD EPYC).", "Together these used 17 vCPU-minutes."]}}